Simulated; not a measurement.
{"what": "Modifying a surface, as before an etch: added F, on bare VN(100)", "coverage": "2 F atoms in the cell, which is 3.0 per nm², or 1/4 for each (1×1) cell of the unreconstructed face", "series": "The coverage changes, through 1, 2, 4, 6, 8, 12 and 16 in the cell.", "method": "Plane-wave PAW DFT in our DFT code, with a smooth cutoff centred on 570 eV, a shifted 4×4 mesh, a dipole correction, and Gaussian smearing of 0.2 eV, extrapolated to zero. Slabs and gases were relaxed in r²SCAN+rVV10. RPBE and rev-vdW-DF2 are single points on the r²SCAN+rVV10 structures and lattice, and of those only rev-vdW-DF2 has dispersion. The cell keeps the untreated lattice, so a modified layer can be strained. Energies have no zero-point, thermal or spin–orbit terms, and none is a barrier. Each slab's energy had a search for lower electronic states, spin-polarised ones included. Each gas is the lowest of a few shapes, in each functional's own lowest spin, which needn't be the measured ground state.", "starting_surface": "V₃₂N₃₂, over 67.0 Å². The slab was cut from the bulk crystal, with 4 atomic layers. The lowest 2 are held at the bulk's places.", "search": "Basin hopping with short anneals, on the learned potentials PET-MAD-XS and PET-MAD-S (1.6), which have no spin, tried 4,731 structures, with the added atoms on the surface, in its bonds and beneath it. The lowest structures with other added elements were also tried here, first on a learned potential. The surface's own atoms could move, but none was added or lost. A structure didn't count if a molecule had come off, if two like added atoms had bonded, if one lay among the held atoms, or if it stood over 6 Å above the starting top. DFT calculated 7 of them and relaxed 4, with PET-MAD-S choosing the optimiser's steps. The lowest in this cell needn't be the real surface's form, nor one that it can reach.", "known_errors": "This surface's values haven't been checked against measurements. On elemental metals, r²SCAN+rVV10 overbound 14 measured adatoms by a mean 12% of their bonds (0.41 eV), and RPBE erred by 5%. Against nine measured enthalpies of reactions among main-group gases, the bare electronic energies were off by a mean 2% (0.16 eV) in r²SCAN+rVV10, 8% in RPBE, 5% in rev-vdW-DF2 and 2% in HSE06. Against four of tungsten's fluorides, which also lack spin–orbit coupling, r²SCAN+rVV10 overbound by a mean 7% (0.9 eV). Removal energies haven't been checked against measurements, and aren't etch rates. They can jump by several eV between coverages, with how well the hole heals. Of about 1,600 whose remaining atoms another calculation also reached, a fifth were over 10% lower with the rest in its lowest known form. RPBE's removal energies can be far below the others'. In one test each on Si, TiN and HfO₂, relaxing the slabs in RPBE at its own volume raised them by 1, 5 and 19% (up to 0.65 eV), which closed under a fifth of that difference. A second search, twice as hard and from another seed, ended over 0.05 eV a cell above or below the first in 3 of 78 plain overlayers, and in 33 of 76 rebuilt layers. Those 33 differed by a median 3% of the mean reaction energy (0.04 eV), and four by over 10%. On the same structures and one k-point, VASP differed from our DFT code by a mean 0.7% in both 173 reaction energies (0.01 eV) and 100 removal energies (0.03 eV). ", "doubts": ["Some of these results are doubtful; see the notes after them."], "lowest_structure_in_r²SCAN+rVV10": "The added atoms lie on the surface, and break none of its back bonds.", "reaction_energies_eV (negative is downhill)": [{"reaction": "1/2 F₂(g) → F(surface)", "mean_from_the_starting_surface": {"r²SCAN+rVV10": -3.77, "RPBE": -3.15, "rev-vdW-DF2": -3.35}, "methods_on_its_sign": "they agree", "mean_from_1_to_2_in_the_cell": {"r²SCAN+rVV10": -3.84, "RPBE": -3.09, "rev-vdW-DF2": -3.27}}, {"reaction": "F(g) → F(surface)", "mean_from_the_starting_surface": {"r²SCAN+rVV10": -4.63, "RPBE": -4.13, "rev-vdW-DF2": -4.52}, "methods_on_its_sign": "they agree"}, {"reaction": "HF(g) → F(surface) + 1/2 H₂(g)", "mean_from_the_starting_surface": {"r²SCAN+rVV10": -0.95, "RPBE": -0.45, "rev-vdW-DF2": -0.64}, "methods_on_its_sign": "they agree"}], "taking_off_an_atom": {"about": "The energy to take one atom of the surface into the gas, alone or with ligands from within 5 Å. PET-MAD-S ranked up to 12 unlike atoms that have enough within that reach, mostly with only their own and the nearest others, and DFT relaxed what the easiest of those left behind. That had no further search, so each value is an upper bound on its reaction's energy in this cell. A lone atom was taken from a modified site. Bonds and moves are net changes, since a like atom can drop into the hole. Only these products were tried.", "from_this_surface": [{"leaves_as": "VF(g)", "its_unpaired_electrons_in_r²SCAN+rVV10": 4, "energy_eV": {"r²SCAN+rVV10": 6.3, "RPBE": 5.02, "rev-vdW-DF2": 6.34}, "methods_on_the_sign": "they agree", "bonds_cut": {"V–N": 5}, "its_ligands": "It had 1 of its 1 ligand already.", "atoms_tried": 3, "largest_move_of_the_rest_Å": 0.21, "doubts": ["Some of these results are doubtful; see the notes after them."], "with_the_rest_in_its_lowest_known_form": {"about": "Another calculation reached a lower structure of the remaining atoms, by taking VF₅ off the surface with added F (6 in the cell). Getting there from this one may take several hops, which weren't calculated, or only another order of the spins.", "energy_eV": {"r²SCAN+rVV10": 6.14, "RPBE": 5.01, "rev-vdW-DF2": 6.3}, "doubts": ["Some of these results are doubtful; see the notes after them."], "notes_on_the_results": {"doubts": ["It's magnetic in r²SCAN+rVV10 (34.5 μB over all atoms) but hardly or not at all in rev-vdW-DF2, so that may be r²SCAN's known excess of magnetism.", "In r²SCAN+rVV10 the program warned of: unconfirmed state.", "In RPBE the program warned of: unconfirmed state.", "In rev-vdW-DF2 the program warned of: unconfirmed state."]}}, "notes_on_the_results": {"doubts": ["It's magnetic in r²SCAN+rVV10 (34.5 μB over all atoms) but hardly or not at all in rev-vdW-DF2, so that may be r²SCAN's known excess of magnetism.", "In r²SCAN+rVV10 the program warned of: unconfirmed state.", "In rev-vdW-DF2 the program warned of: unconfirmed state."]}}], "from_the_starting_surface": [{"leaves_as": "V(g)", "its_unpaired_electrons_in_r²SCAN+rVV10": 5, "energy_eV": {"r²SCAN+rVV10": 7.63, "RPBE": 6.79, "rev-vdW-DF2": 8.02}, "methods_on_the_sign": "they agree", "bonds_cut": {"V–N": 5}, "atoms_tried": 1, "largest_move_of_the_rest_Å": 0.19, "doubts": ["Some of these results are doubtful; see the notes after them."], "with_the_rest_in_its_lowest_known_form": {"about": "Another calculation reached a lower structure of the remaining atoms, by taking VBr₄ off the surface with added Br (4 in the cell). Getting there from this one may take several hops, which weren't calculated, or only another order of the spins.", "energy_eV": {"r²SCAN+rVV10": 7.47, "RPBE": 6.84, "rev-vdW-DF2": 8.05}, "doubts": ["Some of these results are doubtful; see the notes after them."], "notes_on_the_results": {"doubts": ["It's magnetic in r²SCAN+rVV10 (34.9 μB over all atoms) but hardly or not at all in rev-vdW-DF2, so that may be r²SCAN's known excess of magnetism.", "In r²SCAN+rVV10 the program warned of: unconfirmed state.", "In RPBE the program warned of: unconfirmed state.", "In rev-vdW-DF2 the program warned of: unconfirmed state."]}}, "notes_on_the_results": {"doubts": ["It's magnetic in r²SCAN+rVV10 (34.2 μB over all atoms) but hardly or not at all in rev-vdW-DF2, so that may be r²SCAN's known excess of magnetism.", "In r²SCAN+rVV10 the program warned of: unconfirmed state.", "In RPBE the program warned of: unconfirmed state.", "In rev-vdW-DF2 the program warned of: unconfirmed state."]}}]}, "the_modified_layer": {"about": "All in r²SCAN+rVV10, as means over each group. For the surface's own atoms, two numbers are the values before and after the modification. Bonds are judged by distance. A back bond joins two of the starting surface's atoms, other than H and terminal groups, and counts as broken once it's 25% longer or another atom has gone into it. ICOHP (more negative for a stronger covalent bond, and not a bond energy) and the bond order ICOBI come from our DFT code's own, still provisional projection, and compare only between bonds of the same elements. Bader's charges are left out where their basins are in doubt. Löwdin's depend on the projection, and show only trends.", "added_atoms": [{"atoms": "2 F, bonded to 1 V", "height_over_those_Å": 1.79, "Bader_charge_e": -0.66, "Löwdin_charge_e": -0.47, "F–V": {"length_Å": 1.792, "ICOHP_eV": -5.28, "ICOBI": 0.75}}], "lowest_and_highest_added_atom_over_the_starting_top_Å": [1.89, 1.89], "mean_distance_to_the_nearest_like_added_atom_Å": {"F": 5.79}, "the_surface's_atoms": [{"atoms": "2 V, bonded to 1 F of the added atoms", "rise_Å": 0.35, "Bader_charge_e": [1.71, 1.91], "change_of_Löwdin_charge_e": 0.2, "size_of_the_Hirshfeld_moment_μB": [0.93, 1.15], "back_bonds_an_atom": {"before": 5.0, "kept": 5.0}, "kept_back_bonds": {"to": "N", "length_Å": [2.024, 2.108], "ICOHP_eV": [-3.64, -2.91], "ICOBI": [0.594, 0.441]}}], "broken_back_bonds_in_the_cell": 0, "the_cell's_net_and_summed_absolute_moments_μB": {"before": [5.45, 36.8], "after": [5.65, 37.6], "note": "19.1 of that last sum lies on the held atoms at the slab's back, and not in the modified layer."}}, "levels_eV": {"work_function_before_and_after": {"r²SCAN+rVV10": [3.64, 5.36], "RPBE": [3.5, 5.0], "rev-vdW-DF2": [4.04, 5.42]}, "its_change": {"r²SCAN+rVV10": 1.72, "RPBE": 1.5, "rev-vdW-DF2": 1.38}}, "other_structures": {"others_that_r²SCAN+rVV10_relaxed_to_within_0.01_to_0.2_eV_a_cell": 2, "some_with_other_sites_or_bonds (which needn't be the next lowest)": [{"r²SCAN+rVV10_energy_above_this_one_eV_a_cell": 0.34, "added_atoms": "1 F bonded to 1 V; 1 F bonded to 2 V. Broken bonds of the surface's own: 1."}]}, "structure": {"about": "Relaxed in r²SCAN+rVV10, in Cartesian Å, and without its 32 deepest atoms.", "cell": [[8.183, 0.0, 0.0], [0.0, 8.183, 0.0], [0.0, 0.0, 26.0]], "added": ["F 6.12 2.03 10.24", "F 2.03 6.12 10.24"], "others": ["V 6.17 2.02 8.45", "V 2.08 6.11 8.45", "N 4.14 6.16 8.35", "N 0.05 2.07 8.35", "N 2.00 8.16 8.28", "N 6.09 4.07 8.28", "N 2.06 4.09 8.28", "N 6.15 8.18 8.28", "N 4.04 2.03 8.26", "N 8.13 6.12 8.26", "V 8.15 4.09 8.15", "V 4.06 0.00 8.15", "V 8.16 0.06 8.14", "V 4.07 4.15 8.14", "V 2.06 2.03 8.12", "V 6.15 6.12 8.12", "V 8.16 2.05 6.32", "V 4.07 6.14 6.32", "V 6.13 4.04 6.21", "V 2.03 8.13 6.21", "N 8.17 8.16 6.21", "N 4.07 4.07 6.21", "V 2.02 4.11 6.20", "V 6.11 0.02 6.20", "N 2.03 6.13 6.19", "N 6.12 2.03 6.19", "N 8.17 4.07 6.17", "N 4.08 8.16 6.17", "N 2.03 2.03 6.17", "N 6.12 6.12 6.17", "V 8.18 6.09 6.16", "V 4.08 2.00 6.16"]}, "notes_on_the_results": {"doubts": ["It's magnetic in r²SCAN+rVV10 (37.6 μB over all atoms) but hardly or not at all in rev-vdW-DF2, so that may be r²SCAN's known excess of magnetism.", "In r²SCAN+rVV10 the program warned of: unconfirmed state.", "In rev-vdW-DF2 the program warned of: unconfirmed state.", "Of the starting surface: It's magnetic in r²SCAN+rVV10 (36.8 μB over all atoms) but hardly or not at all in rev-vdW-DF2, so that may be r²SCAN's known excess of magnetism.", "Of the starting surface: In r²SCAN+rVV10 the program warned of: unconfirmed state.", "Of the starting surface: In RPBE the program warned of: unconfirmed state.", "Of the starting surface: In rev-vdW-DF2 the program warned of: unconfirmed state."]}, "run_times": ["r²SCAN+rVV10 relaxation of the starting surface in our DFT code, with other functionals' single points (64 atoms): 5,488 s on 16 vCPUs (AMD EPYC).", "r²SCAN+rVV10 relaxations of a gas in our DFT code, with other functionals' single points, 6 runs (1 to 2 atoms): 29 to 2,830 s each on 8 vCPUs (AMD EPYC, AMD EPYC 9755).", "relaxations with the treatment undone, on the learned potential PET-MAD-S (1.6): 33 s on 32 vCPUs (Intel Xeon 6975P-C).", "r²SCAN+rVV10 relaxations of the surfaces that products leave behind, in our DFT code, with other functionals' single points, 2 runs (63 to 64 atoms): 2,286 to 3,976 s each on 32 vCPUs (AMD EPYC, AMD EPYC 9755).", "basin hopping on the learned potentials PET-MAD-XS and PET-MAD-S (1.6), 2 runs (66 atoms): 681 to 739 s each on 16 vCPUs (AMD EPYC, Intel Xeon).", "r²SCAN+rVV10 relaxations of a coverage's candidates in our DFT code, with other functionals' single points (66 atoms): 12,699 s on 32 vCPUs (Intel Xeon 6975P-C).", "relaxations with a learned potential, and not DFT, 2 runs (66 atoms): 2 s each on one shared H100.", "a look for atoms to remove, on the learned potential PET-MAD-S (1.6): 33 s on 32 vCPUs (AMD EPYC 9755)."]}